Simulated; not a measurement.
{"formula": "Ca4AsPO", "space_group": "I4mm", "property": "lattice thermal conductivity", "of": {"temperature_K": 300}, "method": {"name": "the phonons' Boltzmann equation with three-phonon, four-phonon and isotope scattering, and wave-like tunnelling between branches, on forces from r²SCAN", "program": "The DFT code, phono3py 4.13 and FourPhonon 1.3, with our own scripts for the force constants", "known_error": "In our test of r²SCAN near 300 K on 7 crystals with such strongly damped phonons, it was typically a factor of 1.4 from the measured value, and mostly too low."}, "notes": ["As and P are ordered here on sites with like surroundings, over which a real sample may mix them at random. The conductivity is the ordered model's. Scattering by disorder is left out, so the disordered alloy's may be several times lower, above all where it mixes unlike masses.", "The conductivity is a mean over directions, for the perfect lattice as it is at 0 K, whether or not that survives to this temperature.", "The force constants were fitted to the forces in 148 randomly displaced supercells, with Born charges found by perturbation theory with r²SCAN.", "The strongest bonds set the cubic forces' share, which says little of a loosely held atom.", "The carriers' medians are weighted by the heat that each mode carries, and that of the free path needn't be the product of the other two. These medians follow whichever modes still carry the heat, so more scattering can raise them.", "Branches are counted from the lowest at each wavevector.", "The phonons' mesh has 1,690 wavevectors, and a listed mode's share of the heat is that of all its equivalent wavevectors together. The modes nearest Γ also stand for the longer waves that the mesh misses, so their shares, and those of the lowest frequencies, depend on the mesh. The four-phonon rates are sampled at random, so the lifetime and share of a mode that is scattered mostly that way can be far off.", "Tunnelling between branches is in the conductivity, and is left out of the shares of the heat and of the medians.", "An element's sites are numbered in the order in which the structure lists them.", "Wavevectors q are in the reciprocal axes of the conventional cell.", "The remaining notes are on the crystal's structure and ground state.", "The gap in r²SCAN is typically 20 to 30% too narrow, by our tests."], "caution": "Some of these results are doubtful; see the notes after them.", "values": {"conductivity_W_per_m_K": 2.1, "conductivity_by_axis_W_per_m_K": {"a": 2.3, "b": 2.3, "c": 1.6}, "isotopically_pure_conductivity_W_per_m_K": 2.1, "conductivity_in_100_nm_grains_W_per_m_K": 1.6, "conductivity_by_axis_within_one_100_nm_grain_W_per_m_K": {"a": 1.8, "b": 1.8, "c": 1.2}, "frequency_below_which_heat_is_carried_in_100_nm_grains_cm-1": {"50%": 73, "90%": 343}, "percent_of_heat_by_the_lowest_three_branches_in_100_nm_grains": 59, "lattice_thermal_diffusivity_mm2_per_s": 1.2, "isochoric_heat_capacity_MJ_per_m3_K": 1.7, "heat_carriers": {"median_free_path_nm": 20, "median_speed_km_per_s": 3.4, "median_lifetime_ps": 5.1, "percent_of_heat_capacity_that_carries_half_the_heat": 0.6}, "frequency_below_which_heat_is_carried_cm-1": {"50%": 55, "90%": 320}, "percent_of_heat_by_frequency_cm-1": {"0 to 50": 45, "50 to 100": 25, "100 to 150": 6, "150 to 200": 5, "200 to 250": 3, "250 to 300": 4, "300 to 350": 6, "350 to 400": 3, "over 400": 4}, "percent_of_heat_by_branch": {"1": 21, "2": 28, "3": 21, "4": 1, "5": 1, "6": 1, "7 to 21": 27}, "modes_that_carry_the_most_heat": [{"branch": 3, "at": "q = (1/13, 0, 1/5)", "equivalent_wavevectors": 8, "frequency_cm-1": 45, "speed_km_per_s": 6.2, "lifetime_ps": 12, "percent_of_heat": 5.1}, {"branch": 3, "at": "q = (1/13, 0, 0)", "equivalent_wavevectors": 4, "frequency_cm-1": 38, "speed_km_per_s": 6.5, "lifetime_ps": 16, "percent_of_heat": 4.9}, {"branch": 2, "at": "q = (1/13, 0, 0)", "equivalent_wavevectors": 4, "frequency_cm-1": 22, "speed_km_per_s": 3.8, "lifetime_ps": 45, "percent_of_heat": 4.7}, {"branch": 1, "at": "q = (1/13, 0, 1/5)", "equivalent_wavevectors": 8, "frequency_cm-1": 27, "speed_km_per_s": 3.6, "lifetime_ps": 18, "percent_of_heat": 2.7}, {"branch": 2, "at": "q = (0, 0, 1/5)", "equivalent_wavevectors": 2, "frequency_cm-1": 16, "speed_km_per_s": 3.7, "lifetime_ps": 80, "percent_of_heat": 2.7}, {"branch": 1, "at": "q = (0, 0, 1/5)", "equivalent_wavevectors": 2, "frequency_cm-1": 16, "speed_km_per_s": 3.7, "lifetime_ps": 80, "percent_of_heat": 2.7}, {"branch": 2, "at": "q = (1/13, 1/13, 1/5)", "equivalent_wavevectors": 8, "frequency_cm-1": 38, "speed_km_per_s": 4.0, "lifetime_ps": 14, "percent_of_heat": 2.4}, {"branch": 1, "at": "q = (1/13, 0, 0)", "equivalent_wavevectors": 4, "frequency_cm-1": 21, "speed_km_per_s": 3.6, "lifetime_ps": 22, "percent_of_heat": 2.1}], "heat_capacity_weighted_anharmonic_linewidth_percent_of_frequency": 6.6, "that_linewidth_without_four_phonon_scattering_percent": 4.1, "cubic_forces_at_classical_thermal_displacements_percent_of_harmonic": 15, "four_phonon_percent_of_heat_carrying_phonons_scattering": 22, "tunnelling_percent_of_conductivity": 15}, "structure": {"cell": {"a": 4.508, "c": 15.245}, "sites": [["Ca", "2a", 0, 0, 0], ["Ca", "2a", 0, 0, 0.3455], ["Ca", "4b", 0, 0.5, 0.1679], ["As", "2a", 0, 0, 0.8071], ["P", "2a", 0, 0, 0.5342], ["O", "2a", 0, 0, 0.164]], "relaxed_in": "r²SCAN", "starting_structure": "a calculated one from the Alexandria database"}, "ground_state": {"method": "r²SCAN", "program": "dft", "energy_above_hull_meV_per_atom": 1, "magnetic_order": "none"}, "notes_on_the_results": {"notes": ["The conductivity would be 32% higher without four-phonon scattering, and unchanged in the relaxation-time approximation.", "Our own correction for the longest sound waves, which phono3py's mesh samples poorly, gives 12% of the conductivity.", "The grains' walls are taken to scatter every phonon. The conductivity in grains includes 0.31 W/(m K) of tunnelling, which was calculated again with the walls' scattering added to the modes' widths. The values by axis within one grain include tunnelling.", "Tunnelling isn't calculated again for the mean values without four-phonon scattering and with one isotope of each element, but is held at 0.31 W/(m K).", "By the fitted force constants, the lowest optical mode at Γ is 104 cm⁻¹, moving the atoms mostly perpendicular to c, with 69% of its kinetic energy on Ca (49% on Ca1 and 15% on Ca2) and 29% on As; and the lowest mode of the waves that double the cell, at q = (1/2, 1/2, 0), is 51 cm⁻¹, with 96% of its kinetic energy on Ca (46% on Ca1 and 26% on Ca2). A mode can be low because its atoms are heavy, so these shares needn't show which atom is held most loosely.", "At 300 K its phonons are strongly damped. Heat then also shifts their frequencies, which is left out, and can change the value by a third or more.", "A separate calculation of its harmonic spectrum, by frozen waves, found no imaginary mode at its own wavevectors."]}, "run_times": {"this_property": ["Drawing of randomly displaced supercells: 1 s on 4 vCPUs (AMD EPYC).", "r²SCAN single point, 138 runs: from 10 s (21 atoms, 12 k-points) to 30 s (35 atoms, 2×2×2 k-mesh) on 4 vCPUs (AMD EPYC), summing to 43 min.", "r²SCAN single point, 14 runs: from 10 s (35 atoms, 12 k-points) to 21 s (35 atoms, 3×3×3 k-mesh) on 16 vCPUs (AMD EPYC), summing to 2.9 min.", "r²SCAN DFPT permittivity and Born charges with their ground state (7 atoms, 100 k-points, 600-point k-mesh for the density and further k-points of its own for the field's response): 80 s on 4 vCPUs (AMD EPYC).", "phono3py and FourPhonon, phonon Boltzmann transport with three-phonon scattering and randomly sampled four-phonon processes, after a fit of force constants to given forces (7 atoms, 1,690 three-phonon q-points): 4.4 min on 16 vCPUs (Intel Xeon).", "Together these used 4.9 vCPU-hours."]}}